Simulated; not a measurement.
{"formula": "UAl3", "space_group": "Pm-3m", "property": "relaxed structure and ground state", "method": {"name": "HSEsol", "program": "dft", "in_general": "The crystal is relaxed with density functional theory in a plane-wave PAW code, using HSEsol, a hybrid of PBEsol with a quarter of exact exchange at short range, with spin. DFT starts from a learned potential's guess (PET-MAD or PET-OMat) where that lies near the starting structure, and from the starting structure too where the guess goes far. A few collinear magnetic orders are tried wherever a moment survives, and the relaxation keeps the starting symmetry unless such an order lowers it. All this is at 0 K, for perfectly ordered crystals, without zero-point energy, spin–orbit coupling, a Hubbard U or long-range dispersion forces. Here r²SCAN relaxes each crystal first and searches its magnetic orders. HSEsol then relaxes it again on a coarser k-mesh, and its energy is corrected to the usual mesh by the change that r²SCAN shows between the two. In HSE06, where we tested it, that leaves an error of about 2 meV per atom in an insulator, and up to 20 in a metal. Where both functionals give a crystal no moments and a gap of over 0.15 eV, and r²SCAN shows that the coarser mesh displaces its structure, that is corrected in the same way.", "caveats": ["Elemental U has several states of the f electrons in HSEsol, and we haven't checked that the lowest is found. So a formation energy is less sure than usual.", "The moments on uranium are the spins alone, without the orbital moment, which opposes the spin and is usually as large or larger. The real moments on uranium, and their order, may be quite different, and in many such metals they vanish.", "HSEsol keeps HSE06's screening length, which HSE06's authors chose partly by its agreement with 13 solids' measured band gaps."]}, "notes": ["The moments on uranium are the spins alone, without the orbital moment, which opposes the spin and is usually as large or larger. The real moments on uranium, and their order, may be quite different, and in many such metals they vanish.", "Uranium has no stable isotope, so this crystal is radioactive.", "HSEsol began from r²SCAN's result, and ran on a coarser k-mesh. Its energy is corrected to the usual mesh by the change that r²SCAN shows between the two, which in a metal leaves it uncertain by 5 to 20 meV per atom.", "Elemental U has several states of the f electrons in HSEsol, and we haven't checked that the lowest is found. So a formation energy is less sure than usual."], "values": {"volume_Å3_per_atom": 19.36, "density_g_per_cm3": 6.84, "formation_energy_eV_per_atom": -0.398, "band_gap_eV": 0.0, "magnetic_order": "antiferromagnetic", "net_spin_moment_μB_per_formula_unit": 0.0, "largest_atomic_spin_moment_μB": 2.38}, "structure": {"cell": {"a": 4.262}, "sites": [["U", "1a", 0, 0, 0], ["Al", "3c", 0, 0.5, 0.5]], "relaxed_in": "HSEsol", "starting_structure": "a calculated one from the Materials Project", "before_relaxation": {"space_group": "Pm-3m", "cell": {"a": 4.28}, "sites": [["U", "1a", 0, 0, 0], ["Al", "3c", 0, 0.5, 0.5]]}}, "notes_on_the_results": {"notes": ["Relaxed UAl₃: space group Pm-3m, 4 atoms in the primitive cell, 19.36 Å³ per atom, 6.84 g/cm³", "Neighbours: U has 12 Al at 3.01 Å [cuboctahedron]. Al has 4 U at 3.01 Å and 8 Al at 3.01 Å [cuboctahedron].", "Formation energy: −0.398 eV per atom, from α-U (space group Cmcm) and fcc Al (space group Fm-3m).", "Magnetism: antiferromagnetic, with no net moment. Spins are opposed in all of the U–U pairs at 4.26 Å and in none at 6.03 Å. The spins form alternating (111) layers, 2.5 Å apart. The moments within atomic spheres, whose radii are about 0.4 of each atom's shortest bond and so grow with it, are U ±2.38 μB. r²SCAN searched the magnetic orders from five collinear starts, and its best with opposed spins was then relaxed in HSEsol, as were parallel spins. In HSEsol it lies 134 meV per U below them, give or take 80 on these k-meshes. In r²SCAN itself, the best order with opposed spins lies 150 meV per U below parallel spins.", "r²SCAN had relaxed the crystal to 19.71 Å³ per atom.", "Band gap (HSEsol): none, so it is a metal."]}, "run_times": {"this_calculation": ["r²SCAN single point, 12 runs: from 3 s (4 atoms, 500 k-points, light settings) to 44 s (8 atoms, 8×8×8 k-mesh, spin-polarised) on 4 vCPUs, summing to 3.0 min.", "r²SCAN relaxation (4 atoms, 500 k-points, spin-polarised, 5 steps): 29 s on 4 vCPUs (Intel Xeon).", "r²SCAN relaxation (4 atoms, 2,916 k-points, spin-polarised, 4 steps): 19 s on 16 vCPUs (Intel Xeon).", "HSEsol single point, 4 runs (spin-polarised): from 26 s (4 atoms, 250 k-points) to 49 s (8 atoms, 5×5×5 k-mesh) on 16 vCPUs (Intel Xeon), summing to 2.6 min.", "PBEsol+U single point, 5 runs (spin-polarised): from 3 s (4 atoms, 32 k-points) to 9 s (8 atoms, 16 k-points) on 4 vCPUs (Intel Xeon), summing to 28 s.", "PBEsol+U search for the lowest filling of the orbitals, 2 runs (spin-polarised, light settings): 5 s (8 atoms, 16 k-points) and 16 s (4 atoms, 32 k-points) on 4 vCPUs (Intel Xeon).", "HSEsol relaxation, 2 runs (spin-polarised, 4 steps): 69 s (4 atoms, 250 k-points) and 88 s (8 atoms, 5×5×5 k-mesh) on 16 vCPUs (AMD EPYC).", "Together these used 1.8 vCPU-hours."]}}